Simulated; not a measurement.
{"formula": "KCmS2", "space_group": "R-3m", "property": "electric field gradients and quadrupole couplings", "method": {"name": "r²SCAN+rVV10", "program": "dft", "known_error": "In our tests on 74 crystals, none a known magnet or with a U, 83 quadrupole couplings lay typically 10% from the measured ones, but small ones can be far off, and in four salts with nearly degenerate d orbitals Fe's Mössbauer splittings were mostly 1.6 to 3 times too large."}, "notes": ["The gradients are for atoms at rest. Vzz is the tensor's principal value of largest size. A coupling is the size of eQVzz/h, for the isotope's tabulated quadrupole moment Q (Stone, IAEA, INDC(NDS)-0833, 2021).", "Spin–orbit coupling is left out, which can move the gradients at and beside Cm. In our tests it moved some heavy elements' by next to nothing, and Bi's in Bi₂Se₃ by over half.", "The gradients are those of the magnetic state, whose order, uneven filling of the orbitals or slight distortion can give a site a gradient or an asymmetry that the structure's symmetry forbids. Where it makes a site's atoms differ, the largest is given. An NQR line leaves out the hyperfine field of that order, which would split it.", "The remaining notes are on the crystal's structure and ground state.", "Nearly all the compounds of Cm from which the hull is built are copies of like elements' compounds, so a missing competing phase is likelier than usual.", "A non-collinear magnetic order, of which none was calculated, may be lower.", "The gap in r²SCAN+rVV10 is typically 20 to 30% too narrow, by our tests.", "With spin–orbit coupling a gap in r²SCAN+rVV10 is usually too narrow, so it needn't be nearer the real one than the gap without.", "r²SCAN+rVV10 can choose the wrong magnetic order, or give one to a crystal that really has none."], "caution": "Some of these results are doubtful; see the notes after them.", "values": {"sites": {"K": {"Vzz_1e21_V_per_m2": -1.56, "asymmetry": 0.0, "Vzz_axis": "along c", "isotope": "39K", "quadrupole_coupling_size_MHz": 2.27, "highest_NQR_line_MHz": 1.14}, "Cm": {"Vzz_1e21_V_per_m2": null}, "S": {"Vzz_1e21_V_per_m2": 0.026, "asymmetry": 0.83, "isotope": "33S", "quadrupole_coupling_size_MHz": 0.043, "highest_NQR_line_MHz": 0.024}}}, "structure": {"cell": {"a": 4.11, "c": 21.824}, "sites": [["K", "3a", 0, 0, 0], ["Cm", "3b", 0, 0, 0.5], ["S", "6c", 0, 0, 0.236]], "relaxed_in": "r²SCAN+rVV10", "starting_structure": "a calculated one, made by putting other elements into a structure from the Materials Project or the Crystallography Open Database, with its cell estimated from like compounds, by learned potentials and a fit to DFT's volumes"}, "ground_state": {"method": "r²SCAN+rVV10", "program": "dft", "energy_above_hull_meV_per_atom": 0, "magnetic_order": "antiferromagnetic"}, "notes_on_the_results": {"notes": ["In 10²¹ V/m², Vzz comes out as +11.1 (asymmetry 0.04) at Cm. That isn't given as a value, since the f shell may be partly filled, and this calculation can't be relied on for which of its orbitals are filled.", "Where the asymmetry is near 1, Vzz's sign and axis say little."]}, "run_times": {"this_property": ["r²SCAN+rVV10 single point with electric field gradients (8 atoms, 196 k-points, spin-polarised): 8 s on 16 vCPUs (AMD EPYC)."]}}